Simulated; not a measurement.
{"formula": "Mg2NbPd9", "space_group": "P4/mmm", "property": "optical response and colour of a metal", "method": {"name": "r²SCAN", "program": "dft", "known_error": "In our tests on 21 metals, its reflectance near 633 nm missed the measured one by 4 percentage points in the median, but by 19 to 28 in copper, TiN and AuAl₂, and in an earlier test by 38 in VN."}, "notes": ["The spectrum is that of independent particles, without local fields or spin–orbit coupling. The free electrons' damping isn't calculated, but taken as 0.1 eV. The transitions between bands are smeared by 0.1 eV, and their lifetimes, which would smooth peaks and dips, are left out.", "A reflectance is a flat surface's at normal incidence, and the colour is that of its mirror reflection in daylight. They and ε are means over polarisations. The film is free-standing and has that mean ε, and the sunlight is AM1.5G. The sphere is far smaller than the wavelength, and a value for a range is a mean over photon energy. The dip is the lowest clear local minimum from 390 to 750 nm, and its place is only rough.", "The lowest plasmon is taken as the first energy at which ε₁ rises through zero with an ε₂ under 2, or under 5 if that zero is sharp. The strongest peak of energy loss can lie far higher. Over 8 eV ε₁ often grazes zero, so the plasmon can be many eV wide, and another zero could have counted. Its energy hasn't been tested against measurement."], "structure": {"cell": {"a": 3.932, "c": 11.824}, "sites": [["Mg", "2g", 0, 0, 0.3362], ["Nb", "1a", 0, 0, 0], ["Pd", "1c", 0.5, 0.5, 0], ["Pd", "2e", 0, 0.5, 0.5], ["Pd", "2h", 0.5, 0.5, 0.3297], ["Pd", "4i", 0, 0.5, 0.1617]], "relaxed_in": "r²SCAN", "starting_structure": "a calculated one from the Alexandria database"}, "values": {"unscreened_plasma_energy_of_free_electrons_eV": 3.97, "least_unscreened_plasma_energy_over_polarisations_eV": 2.88, "polarisation_of_plasmon_and_onset": "across c", "lowest_plasmon_eV": 8.31, "interband_onset_eV": null, "reflectance_percent": {"450 nm": 56, "550 nm": 66, "633 nm": 65, "650 nm": 65}, "permittivity_at_633_nm": {"ε1": -6.3, "ε2": 35}, "dip_in_reflectance": {"wavelength_nm": 460, "reflectance_percent": 55}, "interband_ε2": {"0.5 eV": 48, "0.75 eV": 38, "1 eV": 29, "1.25 eV": 29, "1.5 eV": 38, "2 eV": 33, "3 eV": 16, "5 eV": 5.6}, "plasmonic_quality_−ε1/ε2_at_633_nm": 0.18, "colour_CIELAB": {"L*": 84, "a*": -2, "b*": 7, "C*": 8}, "sunlight_absorbed_by_an_opaque_piece_percent": 38, "daylight_through_a_10_nm_film_percent": 16, "width_of_hyperbolic_range_eV": 0.0, "absorption_of_a_small_sphere_in_water_um2_per_um3": {"400 to 700 nm": 12, "700 to 1350 nm": 3.6}, "mean_interband_ε2_from_800_to_2500_nm": 34}, "ground_state": {"method": "r²SCAN", "program": "dft", "energy_above_hull_meV_per_atom": 17, "magnetic_order": "none"}, "notes_on_the_results": {"notes": ["The free electrons' plasma energy is 3.97 eV (4.4 across c and 2.9 along c). The plasmon is given for light polarised across c, where the crystal conducts best. That polarisation's ε₁ first rises through zero at 0.92 eV, but with an ε₂ of 30 that is too damped to count as a plasmon. The lowest zero that is sharp, or has little loss, is the plasmon at 8.31 eV.", "Up to 8 eV, the mean ε₂ of the transitions between bands has a local peak of 40 at 1.7 eV. For light polarised across c, the ε₂ of the transitions between bands is already over 1 at 0.3 eV, the lowest energy that is looked at, so no onset is given. A clear window, in which it stays under 1 just above the plasmon, is looked for only where the plasmon lies under 5 eV.", "At 633 nm, depending on the polarisation, it reflects 67% across c and 63% along c, a contrast of 3 points by the unrounded values.", "The absorption of a small sphere of it in water has no strong, clear peak between 0.5 and 5 eV, but rises to 95 μm² per μm³ by 5 eV. The sphere's plasmon needs ε₁ near −3.5 and a small ε₂.", "From 1.79 eV to 1.88 eV, ε₁ is negative for one polarisation and positive for another, and that is the widest of several such stretches. But to count as hyperbolic it has to be larger in size than ε₂ in both, and no such range is 0.05 eV wide. Within that stretch it comes nearest at 1.82 eV, where ε is −2.3 + 42i across c and 1.8 + 36i along c."]}, "run_times": {"this_property": ["r²SCAN single point with independent-particle optics (12 atoms, 324 k-points, 162-point k-mesh for the optics, 205 bands, k·p interpolation between the k-points): 2.8 min on 4 vCPUs (AMD EPYC)."]}}